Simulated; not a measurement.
{"formula": "Ba4Au2N", "space_group": "P2_1/m", "property": "plasma frequency and Fermi velocity", "method": {"name": "r²SCAN", "program": "The DFT code and BoltzTraP2 26.3.1", "known_error": "In our tests on 28 metals, its plasma frequencies missed the measured ones by 13% in the median and were mostly too high, most of all in the magnets Fe and FeSn, at 1.7 and 2.6 times the measured."}, "notes": ["BoltzTraP2 interpolated the bands from 850 irreducible k-points. The sums over the Fermi surface are at 300 K, without spin–orbit coupling. The plasma frequency is Drude's, unscreened. All electrons are taken to have one mean free path λ, which isn't calculated. Correlations that make electrons heavier are left out."], "structure": {"cell": {"a": 7.798, "b": 7.746, "c": 9.127, "beta": 107.22}, "sites": [["Ba", "2e", 0.0643, 0.25, 0.3685], ["Ba", "2e", 0.0722, 0.25, 0.9176], ["Ba", "4f", 0.4718, 0.0114, 0.2479], ["Au", "2e", 0.7192, 0.25, 0.0566], ["Au", "2e", 0.7404, 0.25, 0.558], ["N", "2e", 0.2524, 0.25, 0.1906]], "relaxed_in": "r²SCAN", "starting_structure": "a calculated one from the Alexandria database"}, "values": {"plasma_frequency_eV": 1.91, "rms_fermi_velocity_1e5_m_per_s": 2.98, "resistivity_times_mean_free_path_1e-16_ohm_m2": 43.3, "lowest_plasma_frequency_eV": 1.32, "highest_plasma_frequency_eV": 2.34, "resistivity_times_mean_free_path_along_best_axis_1e-16_ohm_m2": 27.3, "resistivity_times_mean_free_path_along_worst_axis_1e-16_ohm_m2": 91.2}, "ground_state": {"method": "r²SCAN", "program": "dft", "energy_above_hull_meV_per_atom": 63, "magnetic_order": "none"}, "notes_on_the_results": {"notes": ["The plasma frequency is 2.34 eV along b, 1.92 at 3° from c and 1.32 at 3° from the normal to the bc plane, with a root mean square of 1.91. On their own k-mesh, these sums have 0.59 states per eV and atom at the Fermi level.", "The resistivity times λ is 27.3 × 10⁻¹⁶ Ω m² along b, 45.9 at 5° from c and 91.2 at 5° from the normal to the bc plane, with a harmonic mean of 43.3."]}, "run_times": {"this_property": ["r²SCAN single point with band energies, 7 runs (14 atoms, 90 k-points): from 13 s (bands at 48 k-points) to 55 s (bands at 850 k-points) on 16 vCPUs (AMD EPYC), summing to 4.6 min.", "BoltzTraP2, band interpolation and Boltzmann transport, 4 runs (14 atoms, 7 bands): from 2 s (48 irreducible k-points) to 4 s (850 irreducible k-points) on 4 vCPUs (Intel Xeon), summing to 10 s.", "Together these used 74 vCPU-minutes."]}}